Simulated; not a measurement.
{"formula": "La2Pt9Al", "space_group": "Cmmm", "property": "electric field gradients and quadrupole couplings", "method": {"name": "r²SCAN", "program": "dft", "known_error": "These runs use's own PAW data, which differ from the ground state's."}, "notes": ["The gradients are for atoms at rest. Vzz is the tensor's principal value of largest size. A coupling is the size of eQVzz/h, for the isotope's tabulated quadrupole moment Q (Stone, IAEA, INDC(NDS)-0833, 2021). A site's number counts its element's sites in the structure's order.", "Spin–orbit coupling is left out, which can move the gradients at and beside Pt. In our tests it moved some heavy elements' by next to nothing, and Bi's in Bi₂Se₃ by over half."], "caution": "Some of these results are doubtful; see the notes after them.", "values": {"sites": {"La": {"Vzz_1e21_V_per_m2": 15.6, "asymmetry": 0.11, "isotope": "139La", "quadrupole_coupling_size_MHz": 77.9, "highest_NQR_line_MHz": 16.7}, "Pt1": {"Vzz_1e21_V_per_m2": -20.7, "asymmetry": 0.75, "Vzz_axis": "along b"}, "Pt2": {"Vzz_1e21_V_per_m2": -23.0, "asymmetry": 0.92, "Vzz_axis": "at 28° to its shortest bond (to Pt)"}, "Pt3": {"Vzz_1e21_V_per_m2": 19.8, "asymmetry": 0.34, "Vzz_axis": "at 52° to its shortest bond (to Al)"}, "Pt4": {"Vzz_1e21_V_per_m2": -20.2, "asymmetry": 0.22, "Vzz_axis": "at 44° to its shortest bond (to Al)"}, "Al": {"Vzz_1e21_V_per_m2": 3.5, "asymmetry": 0.36, "isotope": "27Al", "quadrupole_coupling_size_MHz": 12.4, "highest_NQR_line_MHz": 3.63}}}, "structure": {"cell": {"a": 5.525, "b": 9.125, "c": 8.823}, "sites": [["La", "4k", 0, 0, 0.2363], ["Pt", "2b", 0.5, 0, 0], ["Pt", "4e", 0.25, 0.25, 0], ["Pt", "4f", 0.25, 0.25, 0.5], ["Pt", "8n", 0, 0.3376, 0.2555], ["Al", "2c", 0.5, 0, 0.5]], "relaxed_in": "r²SCAN", "starting_structure": "a guess, made by putting other elements into another crystal's structure, and relaxing or resizing it with learned potentials"}, "ground_state": {"method": "r²SCAN", "program": "dft", "energy_above_hull_meV_per_atom": 0, "magnetic_order": "none"}, "notes_on_the_results": {"notes": ["By Löwdin's projections in the DFT code, Pt1's d orbitals hold 8.95 electrons, and dxy + dx²−y² − (dxz + dyz)/2 − dz² is +0.14, with z along the axis of Vzz; Pt2's d orbitals hold 8.99 electrons, and dxy + dx²−y² − (dxz + dyz)/2 − dz² is +0.13, with z along the axis of Vzz; Pt4's d orbitals hold 9.00 electrons, and dxy + dx²−y² − (dxz + dyz)/2 − dz² is +0.18, with z along the axis of Vzz. These counts move charge from anions to cations, so they compare only between sites with like neighbours, and to about 0.03 electron. A positive imbalance makes Vzz more positive, but uneven p orbitals, which aren't counted, often outweigh it.", "The gradient at Pt1, Pt2, Pt3 and Pt4 is what is left of large parts that cancel.", "At La and Al, a coarser mesh of k-points may change the gradient by up to a quarter, or by 0.04 × 10²¹ V/m² where it is small.", "We haven't compared a gradient at Pt1, Pt2, Pt3 and Pt4 with measurement, so the known error doesn't cover it.", "Where the asymmetry is near 1, Vzz's sign and axis say little."]}, "run_times": {"this_property": ["r²SCAN single point with electric field gradients (12 atoms, 864 k-points): 98 s on 4 vCPUs (Intel Xeon).", "r²SCAN single point with electric field gradients on a coarser k-mesh as a check (12 atoms, 384 k-points): 86 s on 4 vCPUs (Intel Xeon).", "r²SCAN single point (12 atoms, 384 k-points): 48 s on 4 vCPUs (AMD EPYC).", "Together these used 15 vCPU-minutes."]}}